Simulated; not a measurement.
{"formula": "CuAlSiSe4", "space_group": "I-4", "property": "elastic stiffness", "method": {"name": "r²SCAN, from the stresses under strains of about 1% with the atoms relaxed, at 0 K", "program": "dft", "known_error": "In our tests of r²SCAN on semiconductors and insulators without moments, the bulk modulus was typically 6% from the measured one (167 crystals), and the shear modulus 4%, mostly too high (57)."}, "notes": ["The constants are the independent ones, in Voigt's notation, with x along a and y in the plane of a and b.", "The first three moduli are a polycrystal's, as Hill's means of Reuss's and Voigt's bounds, and they give the sound speeds and the Debye temperature. The hydrostatic bulk modulus is a single crystal's, in the limit of zero pressure. The minimum conductivity is Cahill's estimate of what vibrations alone would carry in the same solid fully disordered, at high temperature, and isn't the crystal's.", "An elastically stable crystal can still have unstable vibrations.", "The remaining notes are on the crystal's structure and ground state.", "r²SCAN puts Cu's and Ag's filled d levels too high, so such a compound's gap is typically 0.6 to 1.1 eV too narrow, and can close."], "values": {"bulk_modulus_GPa": 45.8, "shear_modulus_GPa": 26.6, "young_modulus_GPa": 67.0, "poisson_ratio": 0.26, "elastically_stable": true, "elastic_constants_GPa": {"C11": 69.1, "C12": 23.0, "C13": 40.3, "C33": 72.1, "C44": 40.6, "C66": 29.7, "C16": -0.1}, "density_g_per_cm3": 4.43, "hydrostatic_bulk_modulus_GPa": 45.2, "bulk_modulus_bounds_GPa": [45.2, 46.4], "shear_modulus_bounds_GPa": [24.0, 29.3], "universal_anisotropy_index": 1.1, "bulk_over_shear_modulus": 1.72, "young_moduli_along_x_y_z_GPa": [46.6, 46.6, 36.8], "linear_compressibilities_along_x_y_z_per_TPa": [9.37, 9.37, 3.39], "longitudinal_sound_speed_km_per_s": 4.28, "transverse_sound_speed_km_per_s": 2.45, "mean_sound_speed_km_per_s": 2.72, "debye_temperature_K": 284, "minimum_lattice_thermal_conductivity_W_per_m_K": 0.63}, "measured": ["Measured on CuAlSiSe4 (tetragonal): density 4.23 g/cm³."], "structure": {"cell": {"a": 5.627, "c": 10.281}, "sites": [["Cu", "2a", 0, 0, 0], ["Al", "2b", 0, 0, 0.5], ["Si", "2c", 0, 0.5, 0.25], ["Se", "8g", 0.2443, 0.2537, 0.367]], "relaxed_in": "r²SCAN", "starting_structure": "a calculated one, made by putting other elements into a structure from the Materials Project or the Crystallography Open Database and relaxing it with the learned potential PET-OMat"}, "ground_state": {"method": "r²SCAN", "program": "dft", "energy_above_hull_meV_per_atom": 9, "magnetic_order": "none"}, "run_times": {"this_property": ["r²SCAN relaxation in a fixed cell for the elastic constants, 3 runs (7 atoms, 5×5×5 k-mesh, 5 steps): 12 s each on 16 vCPUs (AMD EPYC), summing to 36 s.", "r²SCAN relaxation in a fixed cell for the elastic constants, 2 runs (7 atoms, 5×5×5 k-mesh): 15 s (1 step) and 22 s (5 steps) on 4 vCPUs.", "Together these used 12 vCPU-minutes."]}}